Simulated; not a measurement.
{"formula": "Ni2FeSnO6", "space_group": "R3", "property": "orbital make-up of the electronic states", "method": {"name": "r²SCAN+U (U = 2.4 eV on Ni and 2.5 eV on Fe), with Löwdin's projections of the states", "program": "our DFT code", "known_error": "In our tests on eleven compounds of Cr to Ni, VASP's U, which acts on other orbitals than our DFT code's, gave the d states 1 to 9 points more of the valence edge, in one made the lowest empty state another band's, and moved the d states' centre up by up to 0.4 eV and the anion's p down by up to 0.6 in the five where those were compared, while another choice of orbitals often changes a share by 10 to 60% of itself."}, "notes": ["Our DFT code projects the states on free atoms' orbitals, made orthogonal by Löwdin's method, and our own script averages over energy, so counts and shares are approximate.", "A shell's centre is the mean energy of the middle 80% of its filled states, over all its element's atoms, and its marks are the means around their 10% and 90% points. Its count includes its share of the bonds, so a formally empty shell has one too.", "What a shell has below the lowest energy that is counted, as in the 2s bands of N, O and F, is left out, so its count can be short.", "Energies are from the Fermi level, and states are counted down to −12 eV, or −17 for Sn 5s. A shell may have gaps between its marks, so its centre is a mean and needn't be a level. Weight in a distant band can pull a mark far out, and the centre too.", "The U lowers the filled states of the shell that it acts on and raises the empty ones, so these figures depend on its size.", "Densities of states are of both spins, and are converged to about 5%, except beside narrow peaks and in dips. Those at the Fermi level are averaged over about 0.1 eV, so beside a steep edge they take in its tail.", "The rest of the states lies in shells that aren't named, such as most elements' outer s, or in no orbital, as between the atoms. Most metals' empty p shells aren't projected on, so their neighbours' counts and shares take in part of that weight.", "These states are calculated without spin–orbit coupling, which would split Sn 5p.", "The remaining notes are on the crystal's structure and ground state.", "r²SCAN+U can choose the wrong magnetic order, or give one to a crystal that really has none."], "caution": "The crystal's structure or ground state is in some doubt; see the notes after the results.", "structure": {"cell": {"a": 5.102, "c": 13.771}, "sites": [["Ni", "3a", 0, 0, 0], ["Ni", "3a", 0, 0, 0.4993], ["Fe", "3a", 0, 0, 0.2044], ["Sn", "3a", 0, 0, 0.7025], ["O", "9b", 0.0062, 0.6979, 0.5968], ["O", "9b", 0.0112, 0.3042, 0.0975]], "relaxed_in": "r²SCAN+U (U = 2.4 eV on Ni and 2.5 eV on Fe)", "starting_structure": "a calculated one from the Alexandria database"}, "values": {"filled_shells": {"Ni 3d": {"electrons_per_atom": 8.1, "centre_eV": -3.27, "lower_mark_eV": -5.8, "upper_mark_eV": -1.4}, "Fe 3d": {"electrons_per_atom": 5.6, "centre_eV": -6.09, "lower_mark_eV": -7.4, "upper_mark_eV": -2.2}, "Sn 5s": {"electrons_per_atom": 0.6, "centre_eV": -7.02, "lower_mark_eV": -8.2, "upper_mark_eV": -3.2}, "Sn 5p": {"electrons_per_atom": 0.9, "centre_eV": -4.82, "lower_mark_eV": -6.7, "upper_mark_eV": -2.1}, "O 2p": {"electrons_per_atom": 5.1, "centre_eV": -3.39, "lower_mark_eV": -6.4, "upper_mark_eV": -1.1}}, "states_at_the_fermi_level_per_eV_per_atom": 0.19, "mean_states_per_eV_per_atom_in_ranges_from_the_fermi_level": {"−1.5 to 0 eV": 0.5, "−0.3 to 0 eV": 0.23, "0 to 0.3 eV": 0.19, "0 to 1.5 eV": 0.067}, "shares_at_the_fermi_level_percent": {"O 2p": 65, "Ni 3d": 29, "Fe 3d": 4, "the rest": 3}, "states_at_the_fermi_level_per_eV_per_atom_of_its_element": {"Ni 3d": 0.27, "Fe 3d": 0.072, "Sn 5s": 0.001, "Sn 5p": 0.009, "O 2p": 0.2}}, "ground_state": {"method": "r²SCAN+U", "program": "our DFT code", "energy_above_hull_meV_per_atom": 70, "magnetic_order": "ferrimagnetic"}, "notes_on_the_results": {"notes": ["Within 1.5 eV of the Fermi level the density of states, per eV and atom and averaged over about 0.1 eV, is highest (1.16) at the lower end of that range. Within 1.5 eV of the Fermi level it is lowest (0.000) at +1.40 eV.", "The remaining notes are on the crystal's structure and ground state.", "The electrons with a U may settle in several states, and this is the lowest that a search found in this cell.", "The crystal comes out as a metal with its U, which suits insulators: a U favours moments, and an order of charges or orbitals that would open a gap can be missed."]}, "run_times": {"this_property": ["Our DFT code, r²SCAN+U single point with density of states (10 atoms, 9×9×9 k-mesh, 16×16×16 k-mesh for the density of states, spin-polarised): 1.9 min on 16 vCPUs (AMD EPYC)."]}}